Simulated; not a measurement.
{"formula": "CrO3", "space_group": "Ama2", "property": "point defect", "of": {"defect": "Cl on O's site", "site": ["O", "4b", 0.25, 0.2778, 0.1313]}, "method": {"name": "DD-RSH-CAM supercell at one k-point, with the atoms held where r²SCAN+rVV10 left them after a search in PBEsol, and corrected for its size", "program": "VASP 6.6.1, with our DFT code for the band gap and the permittivities, and pydefect 0.10.1 for the correction", "known_error": "Seventeen donors' levels were 0.19 eV from measured ones on average, but the six deeper than 0.1 eV were 0.4 off and the worst 1.7."}, "notes": ["Charges from +1 to −1 were calculated, in a supercell of 64 atoms whose images lie 10.0 Å apart. There, at one mean-value k-point, away from Γ, VASP relaxed 13 defect structures with PBEsol, and then, with r²SCAN+rVV10, the best at each charge that the defect held. A relaxation stops, often at its first step in the second functional, once it is predicted to gain under 4 meV more in the first or 8 meV in the second, and that gain is counted. One that runs out of steps may have up to 50 meV left. The size correction (after Kumagai and Oba) uses a static permittivity of 3.9 to 11.0 by axis. Of three sites it is on the one that is lowest at a charge of +1, by 0.14 and 0.86 eV in PBEsol. Its other charges were started only there, and on another site its levels may differ.", "VASP then ran DD-RSH-CAM on three of the defect's structures and on the perfect cell, with the atoms held. Those are the states that were stable in r²SCAN or might become so, and the hybrid hasn't tested any other charge. The valence-band top is the perfect cell's highest level, moved by r²SCAN's step from its k-point to the true top, and the gap of 5.0 eV is DD-RSH-CAM's by our DFT code. DD-RSH-CAM's share of exact exchange falls from 100% at short range to 25% at long range, which is the inverse of the crystal's electronic permittivity, and is half way between at 0.4 Å. Where a band edge is made of d levels whose shell isn't full, DD-RSH-CAM's gap can be far too wide: by 1 to 3 eV in the monoxides from MnO to NiO (Liu et al., 2020, J. Phys.: Condens. Matter 32, 015502). In our tests it is 0.7 eV too wide in TiO₂, whose shell is empty, and in LiCoO₂, whose cobalt has no moment, it is 6.5 eV where HSE06 gives 4.2.", "The remaining notes are on the crystal's structure and ground state.", "The gap in r²SCAN+rVV10 is typically 20 to 30% too narrow, by our tests."], "caution": "Some of these results are doubtful; see the notes after them.", "structure": {"cell": {"a": 5.684, "b": 8.253, "c": 4.683}, "sites": [["Cr", "4b", 0.25, 0.1033, 0], ["O", "4a", 0, 0, 0.1158], ["O", "4b", 0.25, 0.1192, 0.6679], ["O", "4b", 0.25, 0.2778, 0.1313]], "relaxed_in": "r²SCAN+rVV10", "starting_structure": "a calculated one from the Materials Project"}, "values": {"stable_charges": null, "transition_levels": null}, "ground_state": {"method": "r²SCAN+rVV10", "program": "our DFT code", "energy_above_hull_meV_per_atom": 43, "magnetic_order": "none"}, "notes_on_the_results": {"notes": ["Its levels in DD-RSH-CAM aren't settled, since not every run finished soundly.", "Counting from the valence-band top, the study from r²SCAN+rVV10's energies, in HSE06's gap of 3.4 eV, has (+1/0) at 1.72 eV. That puts (+1/0) 1.69 eV below HSE06's conduction-band bottom.", "These further numbers aren't settled. By DD-RSH-CAM's own states, at +1 and −1, (+1/−1) lies 1.90 eV below the conduction-band bottom."]}, "run_times": {"this_property": ["Our DFT code, r²SCAN DFPT permittivity and Born charges with their ground state (8 atoms, 144 k-points, further k-points of its own for the field's response): 9 s on 16 vCPUs (AMD EPYC).", "Our DFT code, RPA@r²SCAN dielectric matrix at one q-point with its ground state (8 atoms, 6 k-points, 986 empty bands, 150 eV screening cutoff): 20 s on 16 vCPUs (Intel Xeon).", "Our DFT code, DD-RSH-CAM single point (8 atoms, 90 k-points): 41 s on 16 vCPUs (AMD EPYC).", "Our DFT code, DD-RSH-CAM's screened stand-in single point with band energies (8 atoms, 90 k-points, bands at 2 k-points): 52 s on 16 vCPUs (AMD EPYC).", "Our DFT code, r²SCAN single point, 2 runs (8 atoms): 6 s (90 k-points) and 12 s (384 k-points) on 4 vCPUs (AMD EPYC).", "Our DFT code, r²SCAN single point with band energies, 3 runs (8 atoms, 90 k-points): from 8 s (bands at 34 k-points) to 14 s (bands at 103 k-points) on 4 vCPUs (AMD EPYC), summing to 33 s.", "Our DFT code, HSE06 single point with band energies (8 atoms, 90 k-points, bands at 2 k-points): 33 s on 16 vCPUs (AMD EPYC).", "Our DFT code, r²SCAN single point with band energies (8 atoms, 180 k-points, bands at 4 k-points): 7 s on 4 vCPUs (AMD EPYC).", "Our DFT code, r²SCAN DFPT Γ-point phonons, permittivity and Born charges with their ground state (8 atoms, 144 k-points, further k-points of its own for the field's response): 13 s on 16 vCPUs (AMD EPYC).", "pydefect, finite-size charge corrections, 14 runs: 2 to 3 s each on 4 vCPUs, summing to 37 s.", "Its runs, timed or not, include those on the perfect crystal, and the semilocal search for the defect's structures."]}}